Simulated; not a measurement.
{"formula": "Cd2GeSiAs4", "space_group": "I-4", "property": "point defect", "of": {"defect": "Si on Ge's site"}, "method": {"name": "r²SCAN+rVV10 supercell at one k-point, searched from several starting structures in PBEsol, corrected for its size, and set against HSE06's band edges", "program": "VASP 6.6.1, with our DFT code for the band edges and the permittivity, and pydefect 0.10.1 for the correction", "known_error": "This sort of defect wasn't checked systematically, but donors' levels deeper than 0.1 eV were 0.4 eV from measured ones on average, and anion vacancies' 0.6 eV; formation energies were 0.5 eV off for Schottky and Frenkel pairs, nearly all in halides, and a like calculation of neutral oxygen vacancies was 0.8 eV off."}, "notes": ["Charges from +2 to −2 were calculated, in a supercell of 48 atoms whose images lie 10.9 Å apart. There, at one mean-value k-point, away from Γ, VASP relaxed 17 defect structures with PBEsol, and then, with r²SCAN+rVV10, the best at each charge that the defect held. A relaxation stops, often at its first step in the second functional, once it is predicted to gain under 4 meV more in the first or 8 meV in the second, and that gain is counted. One that runs out of steps may have up to 50 meV left. The size correction (after Kumagai and Oba) uses a static permittivity of 14.9 to 15.0 by axis.", "An electron that might trap itself beside it wasn't sought. Only the nearest neighbours are listed, so longer bonds may be left out."], "caution": "Some of these results are doubtful; see the notes after them.", "structure": {"cell": {"a": 5.927, "c": 11.061}, "sites": [["Cd", "2a", 0, 0, 0], ["Cd", "2c", 0, 0.5, 0.25], ["Ge", "2b", 0, 0, 0.5], ["Si", "2d", 0, 0.5, 0.75], ["As", "8g", 0.2158, 0.2557, 0.6278]], "relaxed_in": "r²SCAN+rVV10", "starting_structure": "a calculated one from the Open Quantum Materials Database"}, "values": {"host_band_gap_eV": 1.01, "stable_charges": [0], "transition_levels": [], "formation_energy_with_fermi_level_at_valence_band_top_eV": {"0": 0.03}, "formation_energy_with_fermi_level_in_mid_gap_eV": 0.03, "growth_for_these_energies": {"favours_the_defect": "most", "chemical_potentials_from_elements_at_0_K_eV": {"Si": -0.36, "Ge": -0.14}, "in_equilibrium_with": ["solid CdSiAs₂ from the Materials Project"]}}, "ground_state": {"method": "r²SCAN+rVV10", "program": "our DFT code", "energy_above_hull_meV_per_atom": 0, "magnetic_order": "none"}, "notes_on_the_results": {"notes": ["Aligned by the mean electrostatic potential, HSE06's valence-band top lies 0.16 eV below r²SCAN+rVV10's, and its conduction-band bottom 0.20 eV above r²SCAN+rVV10's, whose gap is 0.65 eV with the supercell's settings. Unless it is said below, a deep level stays put while those edges move, so its depth changes by that edge's shift.", "The defect is neutral at every Fermi level, with no level in the gap.", "At a charge of 0, it has 4 As at 2.36 Å, where Ge had 4 As at 2.44 Å.", "With the Fermi level at the valence-band top, the formation energy is 3.91 eV at a charge of −2. By these runs that charge is never stable, and in a larger cell the defect may not keep it.", "The remaining notes are on the crystal's structure and ground state.", "At its size, the gap in r²SCAN+rVV10 is typically 20 to 40% too narrow, by our tests, and can be under half the real one."]}, "run_times": {"this_property": ["Our DFT code, r²SCAN single point, 2 runs (8 atoms): 8 s (4×4×4 k-mesh) and 16 s (200 k-points) on 4 vCPUs (AMD EPYC).", "Our DFT code, r²SCAN single point with band energies, 3 runs (8 atoms): from 13 s (128 k-points, bands at 3 k-points) to 30 s (128 k-points, bands at 97 k-points) on 4 vCPUs (AMD EPYC), summing to 56 s.", "Our DFT code, HSE06 single point with band energies (8 atoms, 75 k-points, bands at 2 k-points): 71 s on 16 vCPUs (AMD EPYC).", "Our DFT code, r²SCAN DFPT Γ-point phonons, permittivity and Born charges with their ground state (8 atoms, 200 k-points, further k-points of its own for the field's response): 2.4 min on 16 vCPUs (AMD EPYC).", "pydefect, finite-size charge corrections, 14 runs: 2 to 3 s each on 4 vCPUs (AMD EPYC), summing to 37 s.", "Its runs, timed or not, include those on the perfect crystal, and any on an element, but not those behind its hull of competing phases."]}}